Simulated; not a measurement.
{"series": "HfO2 with 2 X on cation sites, 2 Gd on cation sites and 2 anion vacancies, in a cell of 32 formula units, stress-free", "what_changes": "the element X", "about": "These values are gathered from the members' own records, and the series may have further members that aren't given here. A pair of members is compared in the methods that have both. The methods disagree on it if two put it in opposite orders, each by more than any stated margin, and it's otherwise too close to tell if one is within that margin. Signs are counted likewise. A percentage is null where the mean size is within the margin. Agreement between methods doesn't show that they're right.", "quantities": [{"quantity": "the monoclinic (P2₁/c) phase's energy over the polar phase's, in meV per formula unit"}, {"quantity": "the tetragonal (P4₂/nmc) phase's energy over the polar phase's, in meV per formula unit"}, {"quantity": "the polar phase's gap, in eV", "methods_and_checks": ["DFT, from structures that the learned potential PET-MAD proposed. Each semilocal functional has its own relaxations, and any other method is a single point on those of r²SCAN+rVV10. The gap counts a defect's level. The nearest checks against measurements follow. The HSE06 gap, against a film of Hf0.5Zr0.5O2: 6% too high on 1 value (mark 10%). This met our marks."], "agreement": {"margin": 0.03, "all methods": {"on_each_pair's_order": {"agree": 3, "disagree": 0}}, "r²SCAN against r²SCAN+rVV10": {"on_each_pair's_order": {"agree": 3, "disagree": 0}, "mean_difference": 0.04, "mean_absolute_difference_as_percent_of_the_mean_size": 0.9}, "PBEsol against r²SCAN+rVV10": {"on_each_pair's_order": {"agree": 3, "disagree": 0}, "mean_difference": -0.493, "mean_absolute_difference_as_percent_of_the_mean_size": 11.2}, "HSE06 against r²SCAN+rVV10": {"on_each_pair's_order": {"agree": 3, "disagree": 0}, "mean_difference": 1.13, "mean_absolute_difference_as_percent_of_the_mean_size": 25.6}, "LDA against r²SCAN+rVV10": {"on_each_pair's_order": {"agree": 1, "disagree": 0}, "mean_difference": -0.49, "mean_absolute_difference_as_percent_of_the_mean_size": 11.5}}}, {"quantity": "the barrier to uniform reversal by the tetragonal structure, in meV per formula unit"}, {"quantity": "the barrier to uniform reversal across the cation planes, in meV per formula unit"}, {"quantity": "the barrier on the lowest free path found, in meV per formula unit"}, {"quantity": "the polarisation that reverses by the tetragonal structure, in μC/cm²", "methods_and_checks": ["DFT, from structures that the learned potential PET-MAD proposed. Each semilocal functional has its own relaxations, and any other method is a single point on those of r²SCAN+rVV10. The nearest checks against measurements follow, for r²SCAN+rVV10. The polarisation by the tetragonal route, against spontaneous ones inferred from Y-doped HfO2 films: 12% off on 3 values (mark 20%). This met our marks. That polarisation, against √3 times the remanent one of (111) HfO2 films with Ce, Y or Zr: 2.1 times as large on 5 values (mark 20%); the changes are 46% off; 2 of 2 go the right way. This missed our marks. A remanent value counts only the part of a film that is polar and switches."], "agreement": {"margin": 0.3, "all methods": {"on_each_pair's_order": {"agree": 1, "disagree": 0}}, "r²SCAN against r²SCAN+rVV10": {"on_each_pair's_order": {"agree": 1, "disagree": 0}, "mean_difference": -0.85, "mean_absolute_difference_as_percent_of_the_mean_size": 2.3}, "PBEsol against r²SCAN+rVV10": {"on_each_pair's_order": {"agree": 1, "disagree": 0}, "mean_difference": 0.1, "mean_absolute_difference_as_percent_of_the_mean_size": 0.8}}}, {"quantity": "the polarisation that reverses across the cation planes, in μC/cm²", "methods_and_checks": ["DFT, from structures that the learned potential PET-MAD proposed. Each semilocal functional has its own relaxations, and any other method is a single point on those of r²SCAN+rVV10. The nearest checks against measurements follow, for r²SCAN+rVV10. The polarisation by the tetragonal route, against spontaneous ones inferred from Y-doped HfO2 films: 12% off on 3 values (mark 20%). This met our marks. That polarisation, against √3 times the remanent one of (111) HfO2 films with Ce, Y or Zr: 2.1 times as large on 5 values (mark 20%); the changes are 46% off; 2 of 2 go the right way. This missed our marks. A remanent value counts only the part of a film that is polar and switches."]}]}